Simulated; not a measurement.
{"formula": "MnCrO4", "space_group": "Cmcm", "property": "band gap and magnetic moments under pressure", "method": {"name": "r²SCAN+U (U = 1.7 eV on Mn and 1 eV on Cr), from cells of slightly less and more volume with the shape and atoms relaxed, at 0 K", "program": "dft", "known_error": "In our tests of r²SCAN on nine mostly stiff crystals without moments, the gap's dE/d ln V was on average 1.0 eV from the measured one and its dE/dP 7 meV per GPa, though a soft crystal's error per GPa can be many times that, and those tests say nothing of a magnet's slopes."}, "notes": ["The remaining notes are on the crystal's structure and ground state.", "A real form can lie above another if it is made at high pressure or temperature. DFT can also misrank two forms, as r²SCAN puts rutile above anatase, and hcp Co above bcc.", "In our tests on oxides, the gap in r²SCAN with a U missed measured ones by 0.5 eV on average, and was about as often too wide as too narrow.", "r²SCAN+U can choose the wrong magnetic order, or give one to a crystal that really has none."], "caution": "The crystal's structure or ground state is in some doubt; see the notes after the results.", "values": {"gap_slope_with_pressure_meV_per_GPa": -102, "gap_slope_with_log_volume_eV": 5.81, "least_direct_gap_slope_with_log_volume_eV": 5.81, "log_moment_slope_with_log_volume": -0.15, "hydrostatic_bulk_modulus_GPa": 57.2}, "structure": {"cell": {"a": 5.571, "b": 8.365, "c": 6.519}, "sites": [["Mn", "4a", 0, 0, 0], ["Cr", "4c", 0, 0.3584, 0.25], ["O", "8f", 0, 0.2456, 0.0475], ["O", "8g", 0.2502, 0.4713, 0.25]], "relaxed_in": "r²SCAN+U (U = 1.7 eV on Mn and 1 eV on Cr)", "starting_structure": "a measured one from the Crystallography Open Database"}, "ground_state": {"method": "r²SCAN+U", "program": "dft", "energy_above_hull_meV_per_atom": 68, "band_gap_eV": 0.65, "magnetic_order": "ferromagnetic"}, "notes_on_the_results": {"notes": ["With 2% less and more volume (steps of 0.02 in ln V), and the shape and atoms relaxed, in the same magnetic order, the pressure changes by +1.18 and −1.11 GPa, which is a bulk modulus of 57.2 GPa. Each 1% of volume changes a by 0.05%, b by 0.47% and c by 0.48%.", "The r²SCAN+U gap changes by −118 meV when squeezed and by +115 meV when stretched, so dE/d ln V is 5.81 eV and dE/dP is −101.6 meV per GPa.", "The gap stays direct, so the least direct gap has nearly the same slope.", "The integral of the spin density's size, which is 0.86 μB per atom, changes by +0.31% when squeezed and by −0.29% when stretched, so d ln m/d ln V is −0.15. The net moment doesn't change.", "The remaining notes are on the crystal's structure and ground state.", "Another structure of this formula, one built by analogy with a form of MnMoO₄, in space group P2/c, lies 22 meV per atom below the crystal.", "The gap depends on the magnetic order: on the k-points of the final runs in r²SCAN+U, an order with opposed spins at +1.7 meV per Mn has a gap about 0.9 eV wider than the given order's."]}, "run_times": {"this_property": ["r²SCAN+U relaxation in a fixed cell, 6 runs (12 atoms, 240 k-points, spin-polarised): from 11 s (1 step) to 21 s (5 steps) on 16 vCPUs (AMD EPYC), summing to 92 s.", "r²SCAN+U single point with band energies, 3 runs (12 atoms, 240 k-points, bands at 54 k-points, spin-polarised): 10 to 11 s each on 16 vCPUs (AMD EPYC), summing to 32 s.", "Together these used 33 vCPU-minutes."]}}